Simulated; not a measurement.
{"title": "Sb dissolved in RhSi", "series": ["Guests in RhSi, between the sites", "Guests in RhSi, on the Rh site", "Guests in RhSi, on the Si site", "Sb in silicides, between the sites", "Sb in silicides, on a metal's site", "Sb in silicides, on a non-metal's site"], "method": "Plane-wave PAW DFT in our DFT code, in a neutral periodic cell of the ideal crystal, of fixed size, at 0 K, with no zero-point energy or spin–orbit coupling. The learned potential PET-OMat-S 1.0 proposed starting structures, and gives none of the values. r²SCAN relaxed them with quicker settings: a 2×2×2 k-mesh, a smearing of 0.2 eV, coarser grids, larger cores for a host's late metals, and plane waves that fade out around 390 eV. r²SCAN's energies are single points at those structures, on a 6×6×5 mesh (interpolated from a coarser one) with that cutoff at 450 eV and a search for lower electronic and magnetic states, and are extrapolated from a smearing of 0.1 eV to none. PBEsol, RPBE and optB86b-vdW gave single points on the coarse mesh, with spin only where r²SCAN has moments and with those structures stretched to each one's own lattice, and take r²SCAN's correction for the mesh.", "definitions": "A solution energy is that of putting one guest atom in the crystal, and is positive where that costs energy. The guest comes from rhombohedral Sb. A removed host atom goes to a reservoir at either of two limits. Each is where the host meets that pure element (face-centred cubic Rh; diamond-cubic Si) or, if that comes first, where the other element's vacancies cost nothing. Each method has its own limits, which are named as in r²SCAN. These are outer bounds, which ignore antisites, the host's other compounds and any that the guest would form. A relaxation volume is by how much the defect would swell the crystal at a fixed shape (which the bulk modulus also assumes), from the cell's pressure. The strain energy is roughly what that swelling would take off the solution energy, and hasn't been taken off. A route's highest saddle includes the making of any vacancy, and so is its activation energy in equilibrium, along its easiest direction. Routes and sites that aren't listed aren't compared, and may be lower.", "known_errors": "These solution energies haven't been checked against measurements. Interstitials' barriers in compounds haven't been checked against measurements. In compounds, activation energies were on average 51% off the measured ones, and 9 of 10 were too high. That misses our mark for the values. In tests, a final mesh 1.6 times as dense moved 9 solution energies by 0.03 eV on average (0.9% of their size, and 0.06 eV at most). Cells of twice the size moved 15 solution energies by 0.05 eV on average (1.4% of their size, and 0.19 eV at most). VASP in our DFT code's place moved 9 solution energies by 0.01 eV on average (0.3% of their size, and 0.03 eV at most).", "host": {"name": "RhSi", "structure": "MnP type", "space_group": "Pnma (62)", "r²SCAN lattice constants, Å": [5.545, 3.092, 6.376], "r²SCAN bulk modulus, GPa": 218, "supercell": "96 sites, at least 11.26 Å from their images", "formation energy, eV per atom": {"r²SCAN": -0.85, "PBEsol": -0.88, "RPBE": -0.79, "optB86b-vdW": -0.78}, "r²SCAN mean Bader charges, e": {"Rh": -0.81, "Si": 0.81}, "r²SCAN chemical potentials, in eV from the pure elements'": {"Rh-rich": {"Rh": 0.0, "Si": -1.69}, "Si-rich": {"Rh": -1.69, "Si": 0.0}}}, "sites": {"on the Rh site": {"solution energy, eV": {"against pure Rh": {"r²SCAN": 4.25, "PBEsol": 4.09, "RPBE": 3.91, "optB86b-vdW": 3.9}, "Rh-rich": {"r²SCAN": 4.25, "PBEsol": 4.09, "RPBE": 3.91, "optB86b-vdW": 3.9}, "Si-rich": {"r²SCAN": 2.56, "PBEsol": 2.32, "RPBE": 2.33, "optB86b-vdW": 2.33}}, "agreement": "r²SCAN, PBEsol, RPBE and optB86b-vdW put its value against pure Rh from 3.90 to 4.25 eV, a spread of 8% of r²SCAN's value.", "in r²SCAN": {"guest's nearest atoms' distances, Å": {"Si": [2.64, 2.7, 2.7, 2.7, 2.7, 2.84], "Rh": [2.82, 2.82, 2.82, 2.83, 3.13, 3.13]}, "guest's Bader charge, e": 0.23, "guest's Bader volume, Å³": 18.3, "guest's moment, μB": 0.0, "relaxation volume, Å³": 12.8, "those distances in the perfect crystal, Å": {"Si": [2.41, 2.41, 2.42, 2.47, 2.51, 2.51], "Rh": [2.84, 2.84, 3.01, 3.01, 3.09, 3.09]}, "guest's distance from the site, Å": 0.13, "largest move of a host atom, Å": 0.33, "strain energy of the fixed cell, eV": 0.08, "atoms around the guest (x y z from it, Å)": "Si -1.97 0.00 -1.76; Si -1.10 -1.72 1.76; Si -1.10 1.72 1.76; Si 1.91 1.71 -0.85; Si 1.91 -1.71 -0.85; Rh 2.73 0.00 0.71; Rh -0.01 1.51 -2.38; Rh -0.01 -1.51 -2.38; Rh -2.74 0.00 0.74; Si 1.17 0.00 2.59; Rh 0.02 3.13 0.13; Rh 0.02 -3.13 0.13"}}, "on the Si site": {"solution energy, eV": {"against pure Si": {"r²SCAN": 1.41, "PBEsol": 1.55, "RPBE": 1.41, "optB86b-vdW": 1.37}, "Rh-rich": {"r²SCAN": -0.28, "PBEsol": -0.22, "RPBE": -0.17, "optB86b-vdW": -0.2}, "Si-rich": {"r²SCAN": 1.41, "PBEsol": 1.55, "RPBE": 1.41, "optB86b-vdW": 1.37}}, "agreement": "r²SCAN, PBEsol, RPBE and optB86b-vdW put its value against pure Si from 1.37 to 1.55 eV, a spread of 13% of r²SCAN's value.", "in r²SCAN": {"guest's nearest atoms' distances, Å": {"Rh": [2.54, 2.54, 2.56, 2.6, 2.61, 2.62], "Si": [2.78, 2.78, 3.19, 3.19]}, "guest's Bader charge, e": 0.59, "guest's Bader volume, Å³": 16.3, "guest's moment, μB": 0.0, "relaxation volume, Å³": 9.9, "those distances in the perfect crystal, Å": {"Rh": [2.41, 2.41, 2.42, 2.47, 2.51, 2.51], "Si": [2.66, 2.66, 3.09, 3.09]}, "guest's distance from the site, Å": 0.11, "largest move of a host atom, Å": 0.23, "strain energy of the fixed cell, eV": 0.05, "atoms around the guest (x y z from it, Å)": "Rh -1.06 1.77 1.49; Rh -1.06 -1.77 1.49; Rh 1.81 0.00 -1.82; Rh 1.77 -1.71 0.85; Rh 1.77 1.71 0.85; Rh -1.04 0.00 -2.41; Si -2.10 1.60 -0.85; Si -2.10 -1.60 -0.85; Si 0.00 -3.19 -0.12; Si 0.00 3.19 -0.12"}}, "added, as an interstitial": {"solution energy, eV": {"r²SCAN": 3.52, "PBEsol": 3.76, "RPBE": 3.46, "optB86b-vdW": 3.52}, "agreement": "r²SCAN, PBEsol, RPBE and optB86b-vdW put it from 3.46 to 3.76 eV, a spread of 9% of r²SCAN's value.", "in r²SCAN": {"form": "The guest is on a site of Si, 0.14 Å from its centre. An atom of Si (5.4 Å from the guest) lies off the sites, 2.25 Å from an atom of Si.", "guest's nearest atoms' distances, Å": {"Rh": [2.57, 2.57, 2.57, 2.59, 2.59, 2.64], "Si": [2.78, 2.78, 3.19, 3.19, 3.34]}, "guest's Bader charge, e": 0.59, "guest's Bader volume, Å³": 16.3, "guest's moment, μB": 0.0, "relaxation volume, Å³": 25.3, "atoms around the guest (x y z from it, Å)": "Rh 1.07 1.80 -1.48; Rh 1.07 -1.80 -1.48; Rh -1.80 0.00 1.84; Rh -1.76 1.72 -0.81; Rh -1.76 -1.72 -0.81; Rh 1.06 0.00 2.42; Si 2.11 1.59 0.86; Si 2.11 -1.59 0.86; Si 0.00 -3.19 0.15; Si 0.00 3.19 0.15; Si 2.53 0.00 -2.18", "strain energy of the fixed cell, eV": 0.33}}}, "compared": {"Rh-rich": {"lowest of these sites": {"r²SCAN": "Si site", "PBEsol": "Si site", "RPBE": "Si site", "optB86b-vdW": "Si site"}, "each route's highest saddle over the guest on its lowest site, eV": {"as an interstitial": {"r²SCAN": 6.49, "PBEsol": 6.61, "RPBE": 6.03, "optB86b-vdW": 6.3}, "by Si vacancies": {"r²SCAN": 2.51, "PBEsol": 2.61, "RPBE": 2.25, "optB86b-vdW": 2.6}}, "lowest of these routes": {"r²SCAN": "by Si vacancies", "PBEsol": "by Si vacancies", "RPBE": "by Si vacancies", "optB86b-vdW": "by Si vacancies"}}, "Si-rich": {"lowest of these sites": {"r²SCAN": "Si site", "PBEsol": "Si site", "RPBE": "Si site", "optB86b-vdW": "Si site"}, "each route's highest saddle over the guest on its lowest site, eV": {"as an interstitial": {"r²SCAN": 4.8, "PBEsol": 4.84, "RPBE": 4.45, "optB86b-vdW": 4.73}, "by Si vacancies": {"r²SCAN": 4.2, "PBEsol": 4.38, "RPBE": 3.83, "optB86b-vdW": 4.17}}, "lowest of these routes": {"r²SCAN": "by Si vacancies", "PBEsol": "by Si vacancies", "RPBE": "by Si vacancies", "optB86b-vdW": "by Si vacancies"}}}, "run_times": ["r²SCAN relaxation of the perfect supercell, in our DFT code (96 atoms): 36 s on 16 vCPUs (AMD EPYC).", "r²SCAN single points at the full cutoff, on the fine mesh with a search for lower electronic states, and on the coarse mesh, in our DFT code, 11 runs (96 to 97 atoms): 25 to 65 s each on one H100.", "single points in PBEsol, RPBE, optB86b-vdW, in our DFT code, 4 runs (96 to 97 atoms): 8 to 36 s each on one H100.", "relaxations of a reference crystal or molecule in each functional, in our DFT code, 8 runs (1 to 8 atoms): 6 to 69 s each on 8 vCPUs (AMD EPYC).", "a search for single sites' forms with the learned potential PET-OMat-S 1.0, which only proposes structures, 2 runs (96 atoms): 63 to 71 s each on 4 vCPUs (AMD EPYC).", "r²SCAN relaxations of one site, in our DFT code, 2 runs (96 atoms): 42 to 54 s each on 8 vCPUs (AMD EPYC 9755).", "a search for forms and paths with the learned potential PET-OMat-S 1.0, which only proposes structures, 2 runs (97 atoms): 1,110 to 1,913 s each on 8 vCPUs (AMD EPYC, Intel Xeon).", "a stretch of the search for the lowest path, which is many r²SCAN relaxations and elastic bands, in our DFT code, 2 runs (97 atoms): 489 to 539 s each on one H100."]}